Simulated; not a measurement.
{"step": "CCC* → C2* + C*", "face": "Ni(111)", "about": "Part of a network of reactions for the thermal atomic layer deposition of Ni on itself. The slab was cut from the crystal at rev-vdW-DF2's lattice (a = 3.497 Å), and is 6.1 Å thick, with its lowest 50% of atoms held. It's a magnet in rev-vdW-DF2, with up to 0.7 μB on an atom, and the learned potentials that proposed its structures take no spin. In rev-vdW-DF2's tests of this slab with Cl, CO and an adatom, a finer k-mesh than the energies' moved an energy of adsorption by up to 0.01 eV (0.8%), a wider cell (where the site was the same) by 0.007 eV (0.4%), and more held layers by 0.01 eV (0.6%), where the percentages are of those energies' mean size. r²SCAN+rVV10 makes the clean slab a stronger magnet than rev-vdW-DF2 does (0.81 μB an atom against 0.65), and can stand apart on it: counted from CH₄ and H₂, it puts a C atom 0.48 eV higher, against at most 0.13 on the pure metals without spin.", "method": "Plane-wave PAW DFT in our DFT code. rev-vdW-DF2 made the structures and vibrations, from starts that learned potentials proposed, and r²SCAN+rVV10, optB88-vdW and RPBE are single points on those structures. optB88-vdW is close kin to rev-vdW-DF2, so their agreement shows little, and RPBE has no dispersion, so it binds large fragments too weakly. A star marks what is adsorbed. Each fragment is alone in its cell on a clean face, where a film that grows is crowded and rough. Energies are electronic, with no zero-point energy unless they say so. The slab is Ni64, with its lowest 32 atoms held, in a cell of 0.85 nm² by 20 Å, with a dipole correction. Its k-mesh is 2×2 shifted for structures and 3×3 shifted for energies, which are extrapolated from a Gaussian smearing of 0.2 eV. Each energy had a search for lower electronic states. rev-vdW-DF2's also tested for a magnet, and the other methods have spin only where it found one. Wavenumbers are with the slab held still, so by the reduced mass the stretch of a bond to one of its atoms is too low, by up to about half where that atom is much the lighter. Reactants and products are each at their lowest found, and apart, from runs that aren't among those timed here. Atoms count as bonded within 1.22 times the sum of their covalent radii plus 0.1 Å, and hollows of different stacking aren't told apart.", "search": "The learned potential PET-MAD began 18 scans and 40 guesses with the bonds half made, and refined the lowest, which it also tried at 24 other places. Another learned potential climbed from 32 copies of the lowest tops. DFT tried 3 of the lowest paths, and a lower one may exist. Moves between sites and conformers are taken to be faster than the step. One calculator jumped between all these structures, which is the likely cause of any warning on its trajectory's energy.", "known_errors": ["Against 15 barriers of small molecules on Ru, Rh, Ir and NiAl, derived from measurements (three are those of functionals that match molecular beams, one of them RPBE), the mean absolute error was 0.41 eV (46% of the mean size) in rev-vdW-DF2, 0.50 (55%) in r²SCAN+rVV10, 0.35 (39%) in optB88-vdW and 0.16 (18%) in RPBE. On average rev-vdW-DF2 put the 7 from the gas 0.56 eV (77%) too low, the 5 splittings on the surface 0.29 eV (31%) too low and the 3 recombinations 0.28 eV (22%) too high. In rev-vdW-DF2, 29 differences between them of over 0.2 eV (0.87 on average) were 58% off, and 86% had the right sign. So rev-vdW-DF2 missed our pass mark (0.2 eV and 25%, with differences under 50% off and 85% right in sign). RPBE met it. Trends between faces are barely tested. No measured case had a halogen, a precursor or a large ligand, or was on Mo or a silicide.", "No measured case had B, Si, P, a bare cluster or a C–C scission, and the error in an energy of formation grows with each atom.", "A random 162 steps were searched again on PET-MAD alone, about three times as hard and from another seed. In rev-vdW-DF2 its top was over 0.1 eV lower (about 14% of a typical barrier) in 24, and that much higher in 11. Only 10 of the lower ones were converged saddles that lead to the products, and those were at most 0.5 eV lower.", "As a test of the program alone, VASP made r²SCAN+rVV10 single points on the same structures for 1099 steps of smaller fragments without spin. Its barriers differed from our DFT code's by a mean 0.004 eV (0.6% of their mean size), and by at most 0.03."], "outcome": "The top is a saddle that was converged on DFT's forces, with a negative curvature along its mode. DFT relaxations from its two sides gave the structures before and after it. Those could stop at 0.05 eV/Å, so either may be a shelf and no true minimum.", "top_above_the_reactants_eV": {"rev-vdW-DF2": 1.41, "r²SCAN+rVV10": 1.55, "optB88-vdW": 1.46, "RPBE": 1.58, "range": "0.17 eV, 11% of their mean size (0.14 eV without RPBE)"}, "reaction_energy_eV": {"rev-vdW-DF2": 0.28, "r²SCAN+rVV10": 0.24, "optB88-vdW": 0.3, "RPBE": 0.34, "range": "0.10 eV, 34% of their mean size (0.06 eV without RPBE)", "signs": "agree"}, "rates": {"about": "By transition-state theory, at kT/h over the highest in free energy of the top and the two sides, with no tunnelling, diffusion or count of equivalent paths. Where two fragments meet, a constant is per site, and is to be multiplied by both coverages. The adsorbate's atoms vibrate harmonically on a rigid slab, with imaginary modes and those under 50 cm⁻¹ raised to that, which understates the entropy of what is loosely bound.", "°C": [200, 300, 400], "forward": {"rev-vdW-DF2_zero_point_change_to_the_top_eV": -0.04, "rev-vdW-DF2_prefactor_over_the_top_at_300_°C_per_s": "5.0e+12", "log10_rate_constant_per_s": {"rev-vdW-DF2": [-1.9, 0.7, 2.5], "r²SCAN+rVV10": [-3.4, -0.5, 1.4], "optB88-vdW": [-2.4, 0.2, 2.1], "RPBE": [-3.7, -0.8, 1.2], "range": [1.8, 1.5, 1.3], "range_without_RPBE": [1.5, 1.2, 1.1]}}, "backward": {"rev-vdW-DF2_zero_point_change_to_the_top_eV": -0.03, "rev-vdW-DF2_prefactor_over_the_top_at_300_°C_per_s": "8.6e+12", "log10_rate_constant_per_s": {"rev-vdW-DF2": [1.1, 3.2, 4.7], "r²SCAN+rVV10": [-0.7, 1.7, 3.4], "optB88-vdW": [0.8, 3.0, 4.5], "RPBE": [-0.1, 2.2, 3.9], "range": [1.8, 1.5, 1.3], "range_without_RPBE": [1.8, 1.5, 1.3]}}}, "in_rev-vdW-DF2": {"apart": {"CCC*": "C to 3 Ni (×2); C to 1 Ni", "C*": "C to 3 Ni", "C2*": "C to 3 Ni (×2)"}, "along_the_path": {"before": {"eV_against_the_top_on_the_structures_mesh": -1.38, "parting_C2–C3_Å": 1.35, "bonded": "C to 3 Ni (×2); C to 1 Ni"}, "top": {"eV_against_the_top_on_the_structures_mesh": 0.0, "parting_C2–C3_Å": 1.69, "bonded": "C to 3 Ni (×2); C to 4 Ni"}, "after": {"eV_against_the_top_on_the_structures_mesh": -1.74, "parting_C2–C3_Å": 3.37, "bonded": "C to 3 Ni (×2); C to 6 Ni"}}, "at_the_top": {"bonds_to_the_slab_Å": {"C1–Ni(s)": [1.85, 1.95, 1.95], "C2–Ni(s)": [1.85, 2.03, 2.04], "C3–Ni(s)": [1.77, 1.79, 1.85, 2.03]}, "own_bonds_Å": {"C1–C2": 1.35, "C2–C3": 1.69}, "bader_charge_e": -1.25, "bader_charges_e": {"C1": -0.39, "C2": -0.35, "C3": -0.51}, "work_function_eV": {"clean": 5.33, "with_it": 5.4}, "d_band_centre_of_the_bonded_atoms_when_clean_eV": -1.51, "moment_of_the_cell_μB": {"clean": 41.45, "with_it": 38.73}, "largest_move_of_a_slab_atom_Å": 1.14, "wavenumbers_cm-1": "85i 279 361 391 432 495 537 753 1356", "structure_Å": "C1 0.00 0.00 1.24; C2 -1.16 0.70 1.27; C3 -1.53 1.97 0.21; Ni(s) -1.23 -0.88 0.01; Ni(s) 0.25 1.49 0.02; Ni(s) 1.30 -0.77 0.18; Ni(s) -2.92 1.21 1.01; Ni(s) -1.27 2.05 -1.80; Ni(s) -1.13 3.71 0.05"}}, "notes_on_the_results": {"doubts": ["The top moves an atom of the slab by 1.14 Å, so it doesn't simply lie on the face as that was cut.", "The minimum just after the top lies 0.59 eV below the products apart, so the way back from there is that much higher."]}, "run_times": ["a search for a fragment's poses with the learned potential PET-MAD (67 atoms): 291 s on 16 vCPUs (AMD EPYC).", "a search for a step's saddles with the learned potential PET-MAD (67 atoms): 298 s on 16 vCPUs (AMD EPYC).", "rev-vdW-DF2 search for a saddle and its ends in our DFT code, with the learned potential PET-MAD choosing the steps (67 atoms): 3,113 s on 16 vCPUs (Intel Xeon).", "rev-vdW-DF2 relaxation of a slab in our DFT code (64 atoms): 78 s on 16 vCPUs (AMD EPYC).", "rev-vdW-DF2 single point on a slab in our DFT code, with a search for lower electronic states, 3 runs (64 to 67 atoms): 79 to 493 s each on 16 vCPUs (AMD EPYC, Intel Xeon).", "r²SCAN+rVV10 single point on a slab in our DFT code, with a search for lower electronic states, 2 runs (64 to 67 atoms): 303 to 925 s each on 16 vCPUs (AMD EPYC, Intel Xeon).", "optB88-vdW single point on a slab in our DFT code, with a search for lower electronic states, 2 runs (64 to 67 atoms): 138 to 140 s each on 16 vCPUs (AMD EPYC).", "RPBE single point on a slab in our DFT code, with a search for lower electronic states, 2 runs (64 to 67 atoms): 141 to 177 s each on 16 vCPUs (Intel Xeon).", "searches for saddles and their ends with a learned potential, and not DFT (67 atoms): 14 s on one shared H100.", "rev-vdW-DF2 force constants of an adsorbate by finite differences in our DFT code (67 atoms): 443 s on 16 vCPUs (AMD EPYC)."]}